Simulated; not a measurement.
{"formula": "Hf3O3N2", "space_group": "Cmcm", "property": "point defect", "of": {"defect": "O on N's site"}, "method": {"name": "r²SCAN supercell at one k-point, searched from several starting structures in PBEsol, relaxed in VASP, given its energies by single points in our DFT code, corrected for its size, and set against HSE06's band edges", "program": "VASP 6.6.1 for the supercells' structures, with our DFT code for their energies, our DFT code for the band edges and the permittivity, and pydefect 0.10.1 for the correction", "known_error": "This sort of defect wasn't checked systematically, but donors' levels deeper than 0.1 eV were 0.4 eV from measured ones on average, and anion vacancies' 0.6 eV; formation energies were 0.5 eV off for Schottky and Frenkel pairs, nearly all in halides, and a like calculation of neutral oxygen vacancies was 0.8 eV off. All those tests but the oxygen vacancies' had VASP's energies for the supercells, and not our DFT code's. The cells weren't relaxed again in our DFT code, which would usually change the energies only slightly."}, "notes": ["Charges from +1 to −1 were calculated, in a supercell of 80 atoms whose images lie 10.5 Å apart. There, at one mean-value k-point, away from Γ, VASP relaxed ten defect structures with PBEsol, and then, with r²SCAN, the best at each charge that the defect held. A relaxation stops, often at its first step in the second functional, once it is predicted to gain under 4 meV more in the first or 8 meV in the second, and that gain is counted. One that runs out of steps may have up to 50 meV left. The size correction (after Kumagai and Oba) uses a static permittivity of 12 to 22 by axis.", "The remaining notes are on the crystal's structure and ground state.", "The gap in r²SCAN is typically 20 to 30% too narrow, by our tests."], "caution": "Some of these results are doubtful; see the notes after them.", "values": {"host_band_gap_eV": 4.58, "stable_charges": [1, 0], "further_charges_may_be_stable": true, "transition_levels": [{"charges": "+1/0", "above_valence_band_eV": null, "below_conduction_band_eV": null}], "formation_energy_with_fermi_level_at_valence_band_top_eV": {"+1": -2.53, "0": null}, "formation_energy_with_fermi_level_in_mid_gap_eV": -0.24, "growth_for_these_energies": {"favours_the_defect": "most", "chemical_potentials_from_elements_at_0_K_eV": {"O": -4.68, "N": -1.79}, "in_equilibrium_with": ["the phases into which the crystal would decompose, in its place", "solid HfO₂ from the Materials Project", "solid Hf₂ON₂ from the Materials Project", "solid HfN from OQMD"]}, "opposite_growth": {"chemical_potentials_from_elements_at_0_K_eV": {"O": -4.17, "N": -1.03}, "in_equilibrium_with": ["the phases into which the crystal would decompose, in its place", "N₂ gas at 1000 K and 1 bar", "solid HfO₂ from the Materials Project", "solid Hf₂ON₂ from the Materials Project"], "adds_to_formation_energy_eV": 0.25}, "unpaired_electrons": {"+1": 0, "0": 1}}, "structure": {"cell": {"a": 4.031, "b": 10.51, "c": 10.535}, "sites": [["Hf", "4c", 0, 0.1918, 0.25], ["Hf", "8f", 0, 0.1438, 0.5571], ["O", "4c", 0, 0.7519, 0.25], ["O", "8f", 0, 0.0436, 0.116], ["N", "8f", 0, 0.3008, 0.0789]], "relaxed_in": "r²SCAN", "starting_structure": "a calculated one from the Materials Project"}, "ground_state": {"method": "r²SCAN", "program": "our DFT code", "energy_above_hull_meV_per_atom": 25, "magnetic_order": "none"}, "notes_on_the_results": {"notes": ["Aligned by the mean electrostatic potential, HSE06's valence-band top lies 0.48 eV below r²SCAN's, and its conduction-band bottom 0.32 eV above r²SCAN's, whose gap is 3.77 eV with the supercell's settings. These values leave out spin–orbit coupling, which hardly changes the ground state's gap. Unless it is said below, a deep level stays put while those edges move, so its depth changes by that edge's shift.", "The formation energies and levels are from single points in our DFT code with r²SCAN, at the same k-point, on the structures that VASP relaxed: the perfect cell's and the defect's at a charge of +1, and also as the trapped electron distorts it. The elements' energies are our DFT code's too, as the chemical potentials are. The structures, the spins, the orbitals that decide which states count and the relaxation that follows a capture are VASP's. So are r²SCAN's own gap and band edges above.", "It isn't known whether the defect can turn negative.", "At a charge of +1, it has 4 Hf at 2.16 to 2.26 Å, where N had 4 Hf at 2.11 to 2.19 Å. At a charge of 0 the defect has the localised electron. 26% of its orbital is on one Hf, with 41% in all on three more Hf nearby. The first Hf's 2 bonds to N, of 2.05 to 2.16 Å, lengthen by between 0.02 and 0.05 Å, and its 4 bonds to O, of 2.06 to 2.27 Å, change by between −0.01 and +0.05 Å.", "These energies put the crystal 7 meV per atom above its competing phases of other formulas, which is within the functional's error, so it is taken as level with them, which narrows the chemical potentials' range or fixes them.", "The following capture's numbers are only for information, and aren't settled, since the energy of one of its two charges isn't. At a charge of 0 the defect can capture a hole from the valence-band top, which frees 4.26 eV. The atoms then move, by 1.7 amu^½ Å in mass-weighted distance, and give 0.64 eV to phonons, so the emission peaks at 3.62 eV. Of that relaxation, 0.25 eV is the correction for the cell's size, mostly for the ions' polarisation beyond it. The motion and its forces are only those within the cell. By the forces that set off that motion, the phonons' mean energy is 69 meV, and so the Huang–Rhys factor is 9.3. That makes the band 0.50 eV wide at half its height in the cold, and 0.53 eV at 300 K. The two states' parabolas cross 5.1 eV up, which is the classical barrier to capture without light. Any error in HSE06's gap passes into these energies.", "At a charge of −1 the extra electrons spread widely from each of the search's usual starting structures that settled in PBEsol, whose conduction band lies too low. So four distorted starting structures were relaxed again at a k-point where that band lies 0.16 eV higher. The lowest structure that kept those electrons localised gave no such state back at the usual k-point, with its atoms held. A DX centre isn't ruled out.", "At a charge of 0 the electron is loosely trapped. In our tests such ones came out up to 1.1 eV deeper than in HSE06, so that charge's energy and levels aren't settled.", "These numbers aren't settled, and are only for information. With the Fermi level at the valence-band top, the formation energy came out at 1.73 eV at a charge of 0. A localised carrier's energy is from an orbital of the distorted cell without it, and moves with its band edge from r²SCAN to HSE06. Counted from the valence-band top, the runs put the level (+1/0) at 4.26 eV.", "N₂ and O₂ are taken as no richer than at 1000 K and 1 bar, and all else is at 0 K. With the Fermi level less than 2.53 eV above the valence-band top its energy is below zero, so it would form until it had pushed the Fermi level back.", "Only the nearest neighbours are listed, so longer bonds may be left out. HSE06 often makes so wide a gap too narrow, by a few tenths of an eV or, in the widest, by over 2 eV, so levels may lie further from one edge or both than is given, and one just inside the true gap may be missed. The edges' error also passes into the formation energies of charged states, and of those with a shallow or localised carrier.", "The remaining notes are on the crystal's structure and ground state.", "The crystal lies 25 meV per atom above another structure of this formula, one from our own calculations in space group Cmc2_1."]}, "run_times": {"this_property": ["Our DFT code, r²SCAN single point, 4 runs: from 7 s (16 atoms, 48 k-points) to 53 s (80 atoms, 1 k-point, charged cell) on 4 vCPUs (Intel Xeon), summing to 1.7 min.", "Our DFT code, HSE06 single point with band energies (16 atoms, 24 k-points, bands at 3 k-points): 56 s on 16 vCPUs (Intel Xeon).", "Our DFT code, r²SCAN single point with band energies (16 atoms, 96 k-points, bands at 4 k-points): 12 s on 4 vCPUs (Intel Xeon 6975P-C).", "Our DFT code, r²SCAN DFPT Γ-point phonons, permittivity and Born charges with their ground state (16 atoms, 48 k-points, further k-points of its own for the field's response): 60 s on 16 vCPUs (AMD EPYC).", "pydefect, finite-size charge corrections, 18 runs: 1 to 3 s each on 4 vCPUs (AMD EPYC), summing to 37 s.", "Our DFT code, r²SCAN single point with band energies (16 atoms, 96 k-points, bands at 15 k-points): 15 s on 4 vCPUs (Intel Xeon).", "Its runs, timed or not, include those on the perfect crystal, and any on an element, but not those behind its hull of competing phases."]}}